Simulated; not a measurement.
{"formula": "In2Ge2O7", "space_group": "C2/m", "property": "core-level shift in X-ray photoemission", "of": {"line": "Ge 3d", "reference": "germanium, in space group 227"}, "method": {"name": "r²SCAN without spin–orbit coupling, with a core electron taken out of one atom in a supercell of 55 atoms, and the valence electrons relaxed (ΔSCF). Our own script subtracts the reference crystal's result", "program": "VASP 6.6.1, with our DFT code and pydefect 0.10.1 for a charged supercell's images", "known_error": "In our tests on 16 lines of oxides with a gap, 11 shifts were 0.4 to 1.5 eV above the measured ones, by 1.1 on average, and the others, which were Ti's and those of the narrow-gap Bi₂O₂Se, were up to 0.8 below them."}, "notes": ["The hole leaves the supercell charged. The screening part includes a correction of +0.65 eV for its periodic images, with the electrons' permittivity of 3.5 to 3.7 that our DFT code gives in r²SCAN.", "Where Ge is bonded to oxygen or fluorine, as here, its line is less sure than usual. In our tests on oxides, a second code's shifts differed from VASP's by 0.3 to 0.5 eV.", "Counted from the valence band's top, as the known error's measurements of such crystals are too, a shift tells as much of that top as of the atom's charge. Counted from the Fermi level, as most spectra are, the line would lie higher by up to that top's real distance from the conduction band. The top is r²SCAN's, whose error differs between kinds of state, so a small shift between two crystals with unlike tops may be the functional's.", "The reference is counted from its valence band's top, so the shift is higher than it would be from its Fermi level, by up to its gap. The reference's hole is corrected for its periodic images, and that is subtracted with it.", "A positive shift is a higher binding energy than the reference's. The initial-state part is from the level's depth in the ground state, and the screening part is positive where the hole is screened less well than in the reference. Satellites, vibrations and surfaces are left out.", "The level's depth is from the crystal's own cell, and the screening part from two runs of the supercell with the same settings, with the hole and without. There the hole's atom is a species of its own, and the others may have softer PAW files.", "The reference was calculated at its measured structure.", "The remaining notes are on the crystal's structure and ground state.", "The gap in r²SCAN is typically 20 to 30% too narrow, by our tests."], "values": {"binding_energy_from_the_valence_band_top_eV": 28.29, "binding_energy_shift_eV": -1.07, "initial_state_part_eV": -2.21, "screening_part_eV": 1.14, "counted_from": "the valence band's top", "reference_counted_from": "the valence band's top"}, "structure": {"cell": {"a": 6.701, "b": 8.823, "c": 4.944, "beta": 102.48}, "sites": [["In", "4g", 0, 0.3072, 0], ["Ge", "4i", 0.2338, 0, 0.407], ["O", "2c", 0, 0, 0.5], ["O", "4i", 0.4087, 0, 0.7269], ["O", "8j", 0.2399, 0.1654, 0.2116]], "relaxed_in": "r²SCAN", "starting_structure": "a measured one from the Crystallography Open Database"}, "ground_state": {"method": "r²SCAN", "program": "our DFT code", "energy_above_hull_meV_per_atom": 0, "magnetic_order": "none"}, "run_times": {"this_property": ["Our DFT code, r²SCAN DFPT permittivity and Born charges with their ground state (11 atoms, 144 k-points, 144-point k-mesh for the density and further k-points of its own for the field's response): 23 s on 16 vCPUs (AMD EPYC).", "Our DFT code, r²SCAN DFPT permittivity and Born charges with their ground state (2 atoms, 9×9×9 k-mesh, 9×9×9 k-mesh for the density and further k-points of its own for the field's response): 6 s on 4 vCPUs (AMD EPYC).", "pydefect, image-charge correction, 2 runs: 2 to 3 s each on 4 vCPUs.", "Its runs, timed or not, include those on its reference."]}}